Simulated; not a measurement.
{"formula": "CaRh2Al2", "space_group": "P4/nmm", "property": "plasma frequency and Fermi velocity", "method": {"name": "r²SCAN", "program": "The DFT code and BoltzTraP2 26.3.1", "known_error": "In our tests on 28 metals, its plasma frequencies missed the measured ones by 13% in the median and were mostly too high, most of all in the magnets Fe and FeSn, at 1.7 and 2.6 times the measured."}, "notes": ["BoltzTraP2 interpolated the bands from 288 irreducible k-points. The sums over the Fermi surface are at 300 K, without spin–orbit coupling. The plasma frequency is Drude's, unscreened. All electrons are taken to have one mean free path λ, which isn't calculated. Correlations that make electrons heavier are left out."], "values": {"plasma_frequency_eV": 3.78, "rms_fermi_velocity_1e5_m_per_s": 5.31, "resistivity_times_mean_free_path_1e-16_ohm_m2": 19.1, "lowest_plasma_frequency_eV": 2.58, "highest_plasma_frequency_eV": 4.25, "resistivity_times_mean_free_path_along_best_axis_1e-16_ohm_m2": 15.3, "resistivity_times_mean_free_path_along_worst_axis_1e-16_ohm_m2": 37.9}, "structure": {"origin_choice": 2, "cell": {"a": 4.278, "c": 9.831}, "sites": [["Ca", "2c", 0.25, 0.25, 0.2367], ["Rh", "2a", 0.75, 0.25, 0], ["Rh", "2c", 0.25, 0.25, 0.6279], ["Al", "2b", 0.75, 0.25, 0.5], ["Al", "2c", 0.25, 0.25, 0.8811]], "relaxed_in": "r²SCAN", "starting_structure": "a calculated one from the Open Quantum Materials Database"}, "ground_state": {"method": "r²SCAN", "program": "dft", "energy_above_hull_meV_per_atom": 89, "magnetic_order": "none"}, "notes_on_the_results": {"notes": ["The plasma frequency is 4.25 eV in the ab plane and 2.58 along c, with a root mean square of 3.78. On their own k-mesh, these sums have 0.35 states per eV and atom at the Fermi level.", "The resistivity times λ is 15.3 × 10⁻¹⁶ Ω m² in the ab plane and 37.9 along c, with a harmonic mean of 19.1."]}, "run_times": {"this_property": ["r²SCAN single point with band energies (10 atoms, 256 k-points, bands at 50 k-points): 15 s on 4 vCPUs (AMD EPYC).", "r²SCAN single point with band energies, 4 runs (10 atoms, 256 k-points): from 6 s (bands at 288 k-points) to 14 s (bands at 320 k-points) on 16 vCPUs (AMD EPYC), summing to 40 s.", "BoltzTraP2, band interpolation and Boltzmann transport, 3 runs (10 atoms, 8 bands): from 5 s (50 irreducible k-points) to 5 s (288 irreducible k-points) on 4 vCPUs (AMD EPYC), summing to 15 s.", "Together these used 13 vCPU-minutes."]}}